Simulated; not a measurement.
{"formula": "Na3Np2SbTe6", "space_group": "C2/m", "property": "relaxed structure and formation energy", "method": {"name": "r²SCAN+rVV10", "program": "dft", "known_error": "On compounds of Pa to Cm in our tests, with or without rVV10, it missed over 50 measured formation enthalpies by 0.07 to 0.08 eV per atom and 147 volumes by 2.2% on average."}, "notes": ["A learned potential took the relaxation's first steps, and DFT finished it. No distortion of lower symmetry was looked for, except any that an order of spins or orbitals brings, so the crystal may be unstable against one.", "The values with spin–orbit coupling rest on a further run, with no atom moved and the spins started along c. All the others leave it out. With Pa to Cm we haven't tested the coupling's effect on the formation energy against measurement, and it can differ much between functionals and between programs.", "The hull is built from a list of measured and predicted phases of these elements, in the same method. Most of those were relaxed by a learned potential and then loosely by DFT, which in a few left the potential's cell as it was.", "In our tests the cohesive energies of Th to Cm missed by up to 1 eV per atom.", "A label such as Na1 counts that element's sites, in the structure's order.", "The formation energy is relative to bcc Na, α-Np, rhombohedral Sb and trigonal Te.", "Our list of phases has no other structure of this formula, so none was compared.", "A partly filled 5f shell has several states in r²SCAN, and a calculation can end in one that is up to 0.1 eV per atom above the lowest, with another gap and another ranking of the magnetic orders.", "The moments on neptunium are the spins alone, without the orbital moment, which opposes the spin and is usually as large or larger. The real moments on neptunium, and their order, may be quite different, or they may vanish.", "Neptunium has no stable isotope, so this crystal is radioactive.", "Its gap is called direct or indirect in the zone of the magnetic cell, which is twice as large as the crystal's primitive cell and folds its bands.", "With moments on an open 5f shell, the gap in r²SCAN+rVV10 was typically one to two thirds of HSE06's in our tests, both without spin–orbit coupling, which may narrow them.", "With spin–orbit coupling a gap in r²SCAN+rVV10 is usually too narrow, so it needn't be nearer the real one than the gap without.", "r²SCAN+rVV10 can choose the wrong magnetic order, or give one to a crystal that really has none."], "caution": "Some of these results are doubtful; see the notes after them.", "values": {"formation_energy_eV_per_atom": -1.062, "energy_above_hull_meV_per_atom": 7, "cohesive_energy_eV_per_atom": 3.65, "band_gap_eV": 1.28, "gap_is_direct": false, "least_direct_gap_eV": 1.39, "density_g_per_cm3": 6.13, "volume_Å3_per_atom": 32.3, "magnetic_order": "antiferromagnetic", "kind_of_order_is_decided_in_this_method": false, "net_moment_μB_per_formula_unit": 0.0, "formation_energy_with_spin_orbit_eV_per_atom": -1.02, "band_gap_with_spin_orbit_eV": 1.06, "dimensions_of_bonding": 3, "is_polar": false, "nearest_neighbours_Å": {"Sb–Te": 3.08, "Np–Te": 3.15, "Na–Te": 3.21}, "neighbours": {"Na1": "6 Te (4 at 3.21 and 2 at 3.28 Å) [NaTe₆ octahedron, angles 86 to 94°]", "Na2": "6 Te (4 at 3.21 and 2 at 3.30 Å) [NaTe₆ octahedron, angles 86 to 93°]", "Np": "6 Te (2 at 3.15, 2 at 3.16 and 2 at 3.17 Å) [NpTe₆ octahedron, angles 86 to 92°]", "Sb": "6 Te (2 at 3.08 and 4 at 3.09 Å) [SbTe₆ octahedron]", "Te1": "1 Sb at 3.08 Å, 2 Np at 3.15 Å and 3 Na (2 at 3.21 and 1 at 3.28 Å)", "Te2": "1 Sb at 3.09 Å, 2 Np at 3.16 and 3.17 Å and 3 Na (2 at 3.21 and 1 at 3.30 Å)"}, "lowest_mixture_of_other_formulas": [{"formula": "NaNpTe2", "space_group": "R-3m", "share_of_atoms": 0.667, "formation_energy_eV_per_atom": -1.338, "structure_is_from": "Alexandria"}, {"formula": "NaSbTe2", "space_group": "R-3m", "share_of_atoms": 0.333, "formation_energy_eV_per_atom": -0.532, "structure_is_from": "the Materials Project"}], "energy_above_that_mixture_meV_per_atom": 7}, "structure": {"cell": {"a": 7.772, "b": 13.514, "c": 7.828, "beta": 109.44}, "sites": [["Na", "2a", 0, 0, 0], ["Na", "4g", 0, 0.3345, 0], ["Np", "4h", 0, 0.1662, 0.5], ["Sb", "2d", 0, 0.5, 0.5], ["Te", "4i", 0.2534, 0, 0.7377], ["Te", "8j", 0.242, 0.3373, 0.7389]], "relaxed_in": "r²SCAN+rVV10", "before_relaxation": {"source": "a calculated one from the Alexandria database", "space_group": "C2/m", "cell": {"a": 7.802, "b": 13.508, "c": 7.919, "beta": 109.09}, "sites": [["Na", "2a", 0, 0, 0], ["Na", "4g", 0, 0.3372, 0], ["Np", "4h", 0, 0.1673, 0.5], ["Sb", "2d", 0, 0.5, 0.5], ["Te", "4i", 0.2455, 0, 0.7312], ["Te", "8j", 0.2433, 0.3346, 0.7336]]}}, "notes_on_the_results": {"notes": ["Through its 6 Te, each Na shares edges with 6 Na, 4 Np and 2 Sb, and corners with 4 Np and 2 Sb. Through its 6 Te, Np shares edges with 6 Na, 3 Np and 3 Sb, and corners with 6 Na. Through its 6 Te, Sb shares edges with 6 Na and 6 Np, and corners with 6 Na.", "In its magnetic order, a distortion strains the crystal by up to 0.4% and shifts atoms by up to 0.01 Å, which is averaged out in the structure that is given.", "Its band edges weren't searched for again with spin–orbit coupling, so its gap with that may be too wide.", "Its orders lie further apart than couplings of spins could put them, mostly by their fillings of the 5f orbitals, so the order is in doubt."]}, "run_times": {"relaxation_and_ground_state": ["The learned potential PET-OMat, first guess at the structure, which DFT may not use (12 atoms): 5 s on 4 vCPUs (AMD EPYC).", "r²SCAN+rVV10 single point, 7 runs (12 atoms, spin-polarised): from 75 s (24 k-points, light settings) to 1.8 min (36 k-points, light settings) on 4 vCPUs (Intel Xeon), summing to 10 min.", "r²SCAN+rVV10 single point, 17 runs (spin-polarised): from 14 s (24 atoms, 12 k-points, light settings) to 20 min (24 atoms, 64 k-points) on 16 vCPUs, summing to 40 min.", "r²SCAN+rVV10 relaxation, 5 runs (spin-polarised): from 88 s (12 atoms, 3×3×3 k-mesh, 6 steps) to 4.8 min (12 atoms, 96 k-points, 4 steps) on 16 vCPUs, summing to 18 min.", "r²SCAN+rVV10 single point with band energies, 3 runs (24 atoms, spin-polarised): from 13 min (12 k-points, bands at 13 k-points) to 18 min (64 k-points, bands at 69 k-points) on 16 vCPUs (Intel Xeon), summing to 46 min.", "r²SCAN+rVV10 single point with band energies (24 atoms, 64 k-points, bands at 38 k-points, spin-polarised): 20 min on 32 vCPUs (Intel Xeon).", "r²SCAN+rVV10+SOC single point with band energies (24 atoms, 12 k-points, bands at 13 k-points): 67 min on 16 vCPUs (Intel Xeon).", "Together these used 57 vCPU-hours."]}}